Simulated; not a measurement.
{"material": "amorphous SiO₂/largely crystalline HfO₂ with an oxide layer of 50% Al and 50% Ga", "family": "dipole layers between amorphous silica and largely crystalline hafnia", "design": {"dopant": "Ga", "codopant": "Al", "share": 50}, "added_cations_1e14_per_cm2": {"Al": 3.63, "Ga": 3.63}, "method": "Learned potentials made this structure. NEP89 quenched the two films, and PET-MAD relaxed them, and then, with every mass set to 25 u, melted the middle of the stack at 5000 K, held it at 3200 K for 4.5 ps, cooled it to 1400 K in 9 ps and then to 100 K, and relaxed it. r²SCAN at 500 eV (PAW, Γ point, dipole correction) then relaxed it for up to 12 steps, towards 0.12 eV/Å. Atoms tagged 0 stayed where the potentials put them, and those tagged 2 moved as one body. The undoped stacks' and crystalline oxides' values were calculated beforehand in the DFT code, with the same PAW files. A threshold shift is the vacuum step of a blank, which is the same stack with a layer of HfO₂, less this stack's.", "check_against_measurements": "This method missed its check: for six elements, differences between mean shifts were 0.32 V off, where 0.25 was allowed and predicting no change gives 0.44. That supports a large change's direction, and not its size. The other quantities are unchecked. Measured with Al alone, in other stacks: +40 mV for each 10¹⁴/cm² (Suarez-Segovia et al., IEEE Electron Device Letters), and +0.12 V for 0.56 nm of its oxide (Zheng et al., IEEE Transactions on Electron Devices, 2022). No measured shift was compared for Ga.", "limits": "There is no silicon channel, gate metal or fixed charge, and the layer was put at the interface by hand. The potentials have no explicit long-range electrostatics. PET-MAD's energies favour large dipoles more than r²SCAN's do, so it probably exaggerates differences between layers. The slab's free faces can set its gap. The melt's height is fixed by an assumed volume for each oxide, which the added thickness mostly repeats.", "note": "This is one small glass. Its step scatters from glass to glass by 0.6 to 1.2 V, depending on the layer, so only the mean of many is a prediction. A state's shares are as the DFT code divides it among the atoms, and another division would give other shares.", "zero_of_the_shifts": "The blank only adds HfO₂ to HfO₂, which should shift nothing, yet its vacuum step lies 0.26 ± 0.05 V from that of the stack with no layer, for an unknown cause. So the zero of these shifts is unsure by about that much, and those from the blank were mostly more negative than the measured ones.", "threshold_shift_of_all_cells_V": {"mean": 0.173, "standard_error": 0.076, "cells": 128, "mean_from_the_stack_with_no_layer": 0.437}, "r2SCAN": {"vacuum_step_hafnia_less_silica_eV": -0.962, "slab_gap_eV": 3.808, "highest_filled_state_shares": {"Si": 0.02, "O": 0.95, "Hf": 0.01, "Al": 0.0, "Ga": 0.01}, "lowest_empty_state_shares": {"Si": 0.01, "O": 0.45, "Hf": 0.53, "Al": 0.0, "Ga": 0.01}, "threshold_shift_V": -0.578, "largest_force_left_eV_per_angstrom": 0.085, "dopants": {"Al": {"effective_coordination_number": 4.12, "oxygen_bond_angstrom": 1.808, "share_of_its_oxygens_on_Si": 0.43, "share_of_its_oxygens_on_Hf": 0.57}, "Ga": {"effective_coordination_number": 4.01, "oxygen_bond_angstrom": 1.874, "share_of_its_oxygens_on_Si": 0.47, "share_of_its_oxygens_on_Hf": 0.6}}, "Si_O_Si_bridges": 37, "oxygens_on_one_Si": 21, "O_O_bonds": 0}, "structure_from_the_learned_potentials": {"cell_angstrom": [10.5, 10.5, 29.0], "elements": "Si O Si O O O O Si Si Si O Si Si O O O O O Si O O O Si Si O O Si O O Si Si O Si O O O O O Si O O Si O O O O O Si Si O O O O Si Si O O O O O O Si Si O O O O Si O Si O O O Hf Hf O Hf Hf O Hf Hf O O O O O O O O O Hf Hf Hf O O O O O O O Hf Hf Hf Hf O O O O Hf O O O Hf O O Hf O O O O O Hf O O O O O Hf O O O O Hf O Hf Hf Hf Hf O O O O O Hf Al O Ga O O O Al Al Ga Al O O Ga O O O O O O Ga", "tags": "11111001000011011001110101010110000100111000010100101100000111001011101122211121121121111122211112121112121211111212221211212212111211111211122111111111111111111111", "positions_angstrom": [[7.292, 6.687, 10.079], [7.624, 9.961, 15.081], [1.786, 4.31, 10.694], [4.759, 3.112, 12.343], [7.402, 0.249, 10.224], [4.228, 0.771, 6.131], [3.615, 0.023, 8.486], [10.357, 6.592, 10.28], [8.544, 1.323, 6.247], [1.654, 8.799, 6.751], [7.317, 7.693, 6.228], [6.32, 3.353, 6.283], [10.444, 5.825, 13.96], [6.166, 6.027, 11.047], [10.498, 6.438, 8.672], [8.774, 6.396, 10.569], [9.475, 1.145, 14.193], [3.289, 8.769, 6.582], [4.272, 9.977, 7.101], [6.914, 8.282, 10.555], [6.431, 9.704, 12.607], [9.761, 7.114, 13.326], [1.027, 1.058, 5.962], [5.087, 3.128, 8.896], [3.034, 5.487, 8.148], [4.343, 2.258, 9.961], [7.544, 6.204, 6.871], [0.442, 7.992, 10.739], [8.376, 9.32, 8.111], [4.83, 3.327, 13.975], [9.176, 10.48, 15.276], [3.107, 3.1, 7.257], [0.102, 6.146, 7.093], [7.594, 2.522, 5.698], [7.888, 10.376, 5.831], [8.955, 9.447, 12.143], [9.104, 5.886, 6.564], [1.35, 9.315, 8.293], [3.662, 2.271, 11.543], [9.874, 0.045, 9.84], [0.552, 5.29, 10.999], [2.081, 4.222, 7.792], [1.308, 1.248, 7.568], [0.946, 4.78, 6.785], [2.177, 1.953, 5.184], [2.199, 3.013, 11.568], [8.712, 1.345, 7.892], [6.336, 9.364, 14.224], [7.343, 9.203, 6.831], [6.665, 4.953, 6.291], [5.571, 4.772, 14.038], [1.139, 9.95, 5.704], [10.291, 9.272, 15.013], [3.949, 5.792, 9.432], [8.544, 0.18, 9.015], [5.803, 9.532, 7.223], [6.145, 2.661, 7.762], [0.892, 7.412, 6.443], [7.179, 6.339, 8.45], [5.698, 2.18, 14.695], [1.512, 3.695, 9.197], [7.537, 9.602, 11.412], [2.012, 0.276, 8.679], [4.918, 3.121, 5.446], [3.146, 5.232, 10.723], [10.025, 1.533, 5.602], [1.821, 0.432, 10.233], [9.032, 6.075, 16.806], [5.148, 4.677, 9.069], [3.613, 2.255, 5.957], [4.319, 7.324, 9.639], [9.168, 7.451, 17.624], [2.041, 9.668, 21.967], [9.047, 7.996, 23.097], [0.308, 5.56, 21.489], [0.223, 8.844, 19.512], [9.122, 2.644, 20.895], [9.785, 2.944, 14.909], [9.057, 4.57, 21.994], [5.69, 6.112, 15.436], [5.333, 7.374, 19.168], [7.298, 6.751, 23.225], [9.607, 2.367, 18.776], [7.404, 1.189, 20.641], [5.545, 1.604, 22.671], [3.625, 8.786, 19.296], [0.678, 5.926, 19.407], [5.284, 4.319, 16.679], [1.701, 10.328, 17.663], [2.052, 2.626, 18.816], [3.788, 0.268, 22.504], [7.289, 0.268, 22.516], [5.545, 8.004, 23.09], [1.906, 7.735, 17.205], [3.813, 3.534, 20.458], [0.811, 2.979, 16.3], [3.778, 1.913, 17.049], [3.8, 9.19, 23.807], [9.607, 0.507, 16.724], [9.048, 1.6, 22.687], [10.405, 0.482, 18.588], [3.019, 9.984, 13.478], [3.551, 0.238, 18.653], [3.808, 5.563, 21.487], [3.769, 6.047, 19.551], [2.047, 1.604, 22.669], [7.225, 6.395, 19.552], [2.036, 7.097, 21.29], [7.126, 3.789, 17.328], [3.169, 0.851, 20.585], [9.914, 4.346, 13.565], [5.181, 1.293, 19.475], [2.056, 2.623, 20.936], [5.558, 4.577, 21.984], [2.179, 0.438, 15.101], [0.287, 0.266, 22.514], [5.538, 7.096, 21.285], [3.797, 6.749, 23.228], [3.283, 3.232, 14.517], [0.293, 9.186, 23.816], [2.305, 8.481, 14.708], [6.779, 0.356, 18.709], [7.287, 9.189, 23.816], [2.454, 4.926, 17.491], [2.057, 4.574, 21.986], [0.298, 6.745, 23.234], [7.484, 3.685, 20.541], [7.313, 5.56, 21.487], [0.337, 3.707, 20.437], [6.815, 1.735, 17.252], [1.509, 5.805, 13.586], [5.547, 9.669, 21.955], [3.943, 3.693, 18.205], [6.696, 8.861, 19.241], [0.582, 4.016, 18.292], [8.656, 8.08, 19.41], [5.739, 2.762, 20.842], [2.044, 8.0, 23.096], [5.787, 3.755, 18.96], [10.131, 5.899, 15.625], [0.304, 1.094, 20.65], [9.05, 7.093, 21.289], [9.041, 9.664, 21.97], [1.78, 7.708, 19.288], [3.082, 6.473, 16.809], [6.245, 7.778, 14.47], [2.822, 6.964, 13.775], [5.166, 10.236, 17.466], [7.464, 5.834, 16.438], [3.66, 6.225, 15.192], [10.21, 8.77, 13.207], [1.506, 9.333, 16.048], [5.357, 1.055, 16.06], [0.595, 9.771, 10.799], [3.859, 8.037, 12.605], [1.139, 9.658, 12.56], [2.422, 2.194, 15.708], [8.149, 3.35, 15.704], [8.691, 10.107, 18.972], [4.791, 6.927, 17.286], [4.946, 10.104, 14.696], [3.596, 0.81, 12.172], [9.204, 4.754, 17.794], [5.07, 7.499, 11.326]]}, "structure_after_r2SCAN": {"cell_angstrom": [10.5, 10.5, 29.0], "elements": "Si O Si O O O O Si Si Si O Si Si O O O O O Si O O O Si Si O O Si O O Si Si O Si O O O O O Si O O Si O O O O O Si Si O O O O Si Si O O O O O O Si Si O O O O Si O Si O O O Hf Hf O Hf Hf O Hf Hf O O O O O O O O O Hf Hf Hf O O O O O O O Hf Hf Hf Hf O O O O Hf O O O Hf O O Hf O O O O O Hf O O O O O Hf O O O O Hf O Hf Hf Hf Hf O O O O O Hf Al O Ga O O O Al Al Ga Al O O Ga O O O O O O Ga", "tags": "11111001000011011001110101010110000100111000010100101100000111001011101122211121121121111122211112121112121211111212221211212212111211111211122111111111111111111111", "positions_angstrom": [[7.276, 6.718, 10.07], [7.53, 10.029, 15.038], [1.755, 4.326, 10.691], [4.776, 3.112, 12.208], [7.384, 0.28, 10.191], [4.228, 0.771, 6.131], [3.615, 0.023, 8.486], [10.35, 6.611, 10.276], [8.544, 1.323, 6.247], [1.654, 8.799, 6.751], [7.317, 7.693, 6.228], [6.32, 3.353, 6.283], [10.448, 5.808, 13.912], [6.159, 6.059, 11.042], [10.498, 6.438, 8.672], [8.763, 6.488, 10.564], [9.345, 1.153, 13.972], [3.289, 8.769, 6.582], [4.272, 9.977, 7.101], [6.846, 8.318, 10.519], [6.359, 9.803, 12.539], [9.813, 7.11, 13.256], [1.027, 1.058, 5.962], [5.078, 3.123, 8.886], [3.034, 5.487, 8.148], [4.267, 2.238, 9.884], [7.544, 6.204, 6.871], [0.483, 7.997, 10.718], [8.376, 9.32, 8.111], [4.844, 3.342, 13.836], [9.092, 10.555, 15.132], [3.107, 3.1, 7.257], [0.102, 6.146, 7.093], [7.594, 2.522, 5.698], [7.888, 10.376, 5.831], [8.871, 9.393, 12.127], [9.104, 5.886, 6.564], [1.35, 9.315, 8.293], [3.634, 2.269, 11.476], [9.859, 0.032, 9.853], [0.503, 5.284, 10.988], [2.081, 4.222, 7.792], [1.308, 1.248, 7.568], [0.946, 4.78, 6.785], [2.177, 1.953, 5.184], [2.18, 3.021, 11.544], [8.712, 1.345, 7.892], [6.271, 9.42, 14.14], [7.343, 9.203, 6.831], [6.665, 4.953, 6.291], [5.568, 4.795, 13.895], [1.139, 9.95, 5.704], [10.197, 9.325, 14.946], [3.936, 5.796, 9.435], [8.544, 0.18, 9.015], [5.803, 9.532, 7.223], [6.145, 2.661, 7.762], [0.892, 7.412, 6.443], [7.179, 6.339, 8.45], [5.706, 2.182, 14.546], [1.501, 3.706, 9.192], [7.486, 9.634, 11.377], [2.012, 0.276, 8.679], [4.918, 3.121, 5.446], [3.103, 5.266, 10.721], [10.025, 1.533, 5.602], [1.806, 0.461, 10.222], [8.995, 6.182, 16.691], [5.13, 4.665, 9.098], [3.613, 2.255, 5.957], [4.311, 7.328, 9.611], [9.088, 7.585, 17.466], [1.977, 9.795, 21.804], [8.983, 8.124, 22.934], [0.244, 5.687, 21.326], [0.153, 8.959, 19.377], [9.067, 2.771, 20.733], [9.72, 2.893, 14.827], [8.992, 4.698, 21.831], [5.672, 6.147, 15.275], [5.28, 7.517, 19.023], [7.234, 6.879, 23.062], [9.537, 2.494, 18.621], [7.336, 1.299, 20.478], [5.481, 1.732, 22.508], [3.581, 8.923, 19.157], [0.643, 6.052, 19.239], [5.268, 4.369, 16.52], [1.63, 10.407, 17.529], [1.991, 2.709, 18.657], [3.724, 0.396, 22.341], [7.225, 0.396, 22.353], [5.48, 8.132, 22.928], [1.905, 7.83, 17.072], [3.74, 3.674, 20.299], [0.8, 3.064, 16.159], [3.733, 1.97, 16.88], [3.736, 9.318, 23.644], [9.587, 0.756, 16.496], [8.984, 1.728, 22.524], [10.346, 0.622, 18.412], [2.988, 9.987, 13.397], [3.487, 0.361, 18.507], [3.744, 5.69, 21.324], [3.682, 6.242, 19.414], [1.982, 1.732, 22.506], [7.177, 6.524, 19.394], [1.972, 7.225, 21.127], [7.119, 3.901, 17.25], [3.121, 0.968, 20.431], [9.865, 4.347, 13.544], [5.096, 1.49, 19.284], [1.997, 2.748, 20.776], [5.494, 4.704, 21.821], [2.122, 0.465, 14.991], [0.223, 0.394, 22.351], [5.474, 7.224, 21.122], [3.733, 6.877, 23.065], [3.295, 3.243, 14.365], [0.229, 9.314, 23.653], [2.18, 8.486, 14.576], [6.714, 0.469, 18.599], [7.223, 9.317, 23.653], [2.458, 5.018, 17.358], [1.993, 4.702, 21.823], [0.234, 6.873, 23.071], [7.424, 3.797, 20.387], [7.248, 5.688, 21.324], [0.28, 3.833, 20.275], [6.748, 1.859, 17.159], [1.512, 5.731, 13.533], [5.482, 9.797, 21.792], [3.928, 3.751, 18.018], [6.643, 9.002, 19.198], [0.558, 4.146, 18.127], [8.6, 8.216, 19.259], [5.666, 2.903, 20.69], [1.98, 8.127, 22.933], [5.723, 3.961, 18.84], [10.154, 5.976, 15.573], [0.233, 1.209, 20.479], [8.986, 7.221, 21.126], [8.977, 9.791, 21.807], [1.735, 7.843, 19.146], [3.093, 6.569, 16.692], [6.223, 7.827, 14.316], [2.754, 6.975, 13.658], [5.127, 10.316, 17.359], [7.448, 5.908, 16.276], [3.655, 6.31, 15.071], [10.174, 8.783, 13.158], [1.446, 9.38, 15.93], [5.342, 1.127, 15.952], [0.606, 9.772, 10.767], [3.814, 8.068, 12.525], [1.076, 9.71, 12.511], [2.383, 2.24, 15.544], [8.131, 3.402, 15.641], [8.636, 10.226, 18.7], [4.804, 7.003, 17.144], [4.864, 10.116, 14.62], [3.582, 0.815, 12.115], [9.164, 4.888, 17.709], [5.065, 7.543, 11.286]]}, "run_times": ["melt and quench of 2 cells with the learned potential PET-MAD, 64 runs (164 atoms): 2,013 to 5,082 s each on 4 vCPUs (AMD EPYC, Intel Xeon).", "r²SCAN relaxation, 128 runs (164 atoms): 107 to 628 s each on 16 vCPUs (AMD EPYC, Intel Xeon).", "HSE06 single point, 4 runs (164 atoms): 346 to 918 s each on 16 vCPUs (AMD EPYC, Intel Xeon)."]}